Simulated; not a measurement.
{"title": "The residual resistivity of Mo (bcc) with S on sites of Mo, 12.0 for each 100 of all its sites", "composition, at.%": {"Mo": 88.0, "S": 12.0}, "the perfect crystal": "Mo (bcc), Im-3m (229)", "series": ["The residual resistivity of Mo (bcc) with S on sites of Mo", "The residual resistivity of Mo (bcc) with defects, about 12 for each 100 of all the crystal's sites", "The residual resistivity of metals with S on sites of the host, about 12 for each 100 of all the crystal's sites"], "method": "The Kubo–Greenwood formula, summed by our own script on the levels and velocities of plane-wave PAW DFT in VASP 6.6.1, in r²SCAN, PBEsol and LDA, all on structures that PBEsol relaxed at 400 eV on 2×2×2 k-points. Each method has one self-consistent run on each cell, on 8 other inequivalent k-points, at 400 eV, with a Gaussian smearing of 0.1 eV and the PBE PAW datasets S and Mo. The runs have no spin, and no moments were tried. A periodic cell conducts perfectly by itself, so each one's conductivity, as a mean over directions, was summed with an added scattering rate η of 0.1 to 0.5 eV (a Lorentzian's half width), and fitted to 1/(ρ + aη) + cη. The result is the cells' mean ρ, and the extrapolation is our own. The atoms are at rest, so it leaves out phonons, as well as grain boundaries, surfaces, spin–orbit coupling and localisation beyond the cell.", "structures found by": "Three supercells of different shapes each had 200 Mo sites. In each, 24 random Mo atoms were replaced by S. Each cell was shaken and relaxed on the learned potential PET-MAD, and PBEsol then relaxed its atoms and its cell. The disorder is frozen in, and wasn't annealed. We didn't calculate whether the crystal would hold so much, or would hold it in this form, so a real film may instead have other defects, clusters or a second phase.", "our tests": "We compared about 680 of our results with about 3 defects for each 100 sites, in PBEsol, with the dilute limit by another method and program, which they needn't match exactly. In hosts with ample carriers, about 530 defects with no spin gave a median of 0.99 times that limit, with four fifths between 0.78 and 1.22 times, and all between 0.3 and 2.5. Another 70 weak scatterers, whose limit is under 5 µΩ·cm, gave 0.8 to 2.3 times, and 34 that were run with spin 0.2 to 1.9. In semimetals and other hosts with few carriers, 46 gave 0.1 to 3.3 times. That leaves out the cases that we call unresolved and ten whose guests lay in another place, and no larger amount was compared. The functionals share these errors, so their spread is no bound on them.", "lab check": "This method narrowly passed its lab check on crystals. r²SCAN (or PBEsol, for three with moments) was off by a factor of 1.32 on average, where our limit for passing is 1.35, against the measured residual resistivities of 21 crystals with 2 to 26% of vacancies or solutes. It gave 0.6 to 1.3 times the measured value, but 3.5 times for one nitride whose perfect crystal is unstable. It put in the right order all ten pairs that differ only in amount, and whose measured values differ by over 20%. None had interstitials or exchanged atoms, and none was of NiAl, TiN, Ru, Mo, Rh or Ir.", "results": {"r²SCAN": {"the residual resistivity, in µΩ·cm": 86.0, "the same from each cell alone, µΩ·cm": [88.7, 87.5, 81.9], "the same from η of 0.2 to 0.6 eV, µΩ·cm": 86.5, "the same for the perfect crystal, which should give zero, µΩ·cm": 0.1, "states at the Fermi level, per eV and atom": 0.62, "the perfect crystal's states there": 0.52}, "PBEsol": {"the residual resistivity, in µΩ·cm": 82.8, "the same from each cell alone, µΩ·cm": [84.8, 85.4, 78.3], "the same from η of 0.2 to 0.6 eV, µΩ·cm": 83.3, "the same for the perfect crystal, which should give zero, µΩ·cm": 0.1, "states at the Fermi level, per eV and atom": 0.67, "the perfect crystal's states there": 0.57}, "LDA": {"the residual resistivity, in µΩ·cm": 81.9, "the same from each cell alone, µΩ·cm": [83.9, 84.4, 77.4], "the same from η of 0.2 to 0.6 eV, µΩ·cm": 82.3, "the same for the perfect crystal, which should give zero, µΩ·cm": 0.1, "states at the Fermi level, per eV and atom": 0.67, "the perfect crystal's states there": 0.57}}, "the methods' range, as % of their mean": 5, "the resistivity over the number of defects for each 100 of all the sites, µΩ·cm": {"r²SCAN": 7.2, "PBEsol": 6.9, "LDA": 6.8}, "each element's rough share of the states at the Fermi level within the atoms' spheres, in r²SCAN, %": {"Mo": 98, "S": 2}, "the relaxed cells, in PBEsol": {"density, g/cm³": 9.83, "the perfect crystal's density, g/cm³": 10.5, "swelling over the perfect crystal with as many sites, % by volume (unsure by 0.5 points or more)": -2.0, "the largest principal strain of any cell against the perfect crystal, at equal volumes, % (unsure by up to 2 points)": 1.1, "rms move of the atoms from their sites, Å": 0.17, "shortest and typical distance from an atom of the first element to the nearest of the second, Å": {"S–S": [2.86, 3.13], "S–Mo": [2.36, 2.41], "Mo–Mo": [2.44, 2.64]}}, "the first cell": {"vectors, Å": [[-2.991, -6.257, -12.387], [3.153, -12.467, 6.13], [-13.901, -1.439, 4.693]], "atoms, Å": [["S", -1.06, -13.83, -8.55], ["S", -8.98, -6.25, 5.94], ["S", -11.88, -18.4, 0.0], ["S", -9.51, -15.51, -3.33], ["S", -13.86, -13.91, -1.35], ["S", -8.98, -9.42, -6.38], ["S", -15.3, -9.41, -3.28], ["S", 0.22, -12.39, -2.91], ["S", -6.22, -15.47, 3.26], ["S", -0.04, -12.3, 0.17], ["S", -13.99, -7.41, -1.25], ["S", -11.99, -9.47, 0.09], ["S", -3.21, -6.07, -3.19], ["S", -3.17, -12.37, 3.17], ["S", -12.34, -8.93, 3.13], ["S", -10.67, -10.99, 4.64], ["S", -3.29, -6.02, 0.12], ["S", -6.39, -12.38, 6.49], ["S", -9.13, -6.55, 2.87], ["S", -5.9, -6.19, 3.01], ["S", -1.46, -1.74, -1.51], ["S", -9.14, -12.39, 9.09], ["S", -5.76, -9.33, 5.98], ["S", -1.32, -7.87, 4.62], ["Mo", -9.07, -18.65, -3.01], ["Mo", -7.71, -17.1, -4.73], ["Mo", -5.92, -15.52, -6.29], ["Mo", -6.08, -18.67, -3.14], ["Mo", -4.51, -17.13, -4.73], ["Mo", -2.92, -15.57, -6.24], ["Mo", -1.42, -17.23, -4.71], ["Mo", -13.54, -13.61, -5.0], ["Mo", -13.5, -17.54, -1.52], ["Mo", -12.6, -15.29, -3.06], ["Mo", -10.84, -14.0, -4.66], ["Mo", -9.27, -12.48, -6.09], ["Mo", -7.66, -10.95, -7.78], ["Mo", -6.11, -9.38, -9.28], ["Mo", -4.59, -7.82, -10.78], ["Mo", -10.65, -16.93, -1.65], ["Mo", -7.72, -14.08, -4.68], ["Mo", -6.1, -12.46, -6.21], ["Mo", -4.49, -10.85, -7.74], ["Mo", -2.98, -9.36, -9.25], ["Mo", -7.59, -17.06, -1.58], ["Mo", -6.07, -15.55, -3.14], ["Mo", -4.53, -13.99, -4.68], ["Mo", -3.01, -12.49, -6.24], ["Mo", -1.38, -10.99, -7.67], ["Mo", -4.5, -17.11, -1.61], ["Mo", -2.95, -15.57, -3.17], ["Mo", -1.4, -14.07, -4.79], ["Mo", 0.17, -15.67, -3.26], ["Mo", -15.42, -9.27, -6.23], ["Mo", -13.99, -7.6, -7.69], ["Mo", -13.87, -10.8, -4.57], ["Mo", -12.36, -9.21, -6.1], ["Mo", -10.73, -7.73, -7.64], ["Mo", -12.28, -12.34, -2.93], ["Mo", -10.81, -10.83, -4.54], ["Mo", -7.65, -7.78, -7.71], ["Mo", -6.14, -6.22, -9.27], ["Mo", -12.28, -15.41, -0.1], ["Mo", -10.61, -14.0, -1.63], ["Mo", -9.16, -12.39, -3.1], ["Mo", -7.65, -10.89, -4.69], ["Mo", -6.05, -9.33, -6.18], ["Mo", -4.58, -7.77, -7.73], ["Mo", -3.03, -6.28, -9.24], ["Mo", -10.7, -17.06, 1.55], ["Mo", -9.1, -15.52, 0.02], ["Mo", -7.6, -13.97, -1.58], ["Mo", -6.08, -12.42, -3.14], ["Mo", -4.49, -10.88, -4.68], ["Mo", -2.94, -9.3, -6.24], ["Mo", -7.6, -17.07, 1.6], ["Mo", -6.01, -15.53, -0.05], ["Mo", -4.49, -13.99, -1.62], ["Mo", -2.95, -12.44, -3.17], ["Mo", -1.38, -10.85, -4.66], ["Mo", -2.95, -15.53, -0.07], ["Mo", -1.37, -14.02, -1.71], ["Mo", 0.1, -15.56, -0.09], ["Mo", -13.95, -7.66, -4.66], ["Mo", -12.25, -6.14, -6.15], ["Mo", -13.82, -10.68, -1.49], ["Mo", -12.32, -9.22, -3.05], ["Mo", -10.81, -7.73, -4.56], ["Mo", -9.24, -6.13, -6.14], ["Mo", -12.36, -12.61, 0.03], ["Mo", -10.74, -10.89, -1.46], ["Mo", -9.24, -9.33, -3.07], ["Mo", -7.69, -7.82, -4.67], ["Mo", -6.14, -6.19, -6.16], ["Mo", -4.57, -4.66, -7.75], ["Mo", -12.24, -15.5, 3.01], ["Mo", -10.61, -14.0, 1.52], ["Mo", -9.16, -12.43, 0.02], ["Mo", -7.6, -10.87, -1.56], ["Mo", -6.06, -9.3, -3.11], ["Mo", -4.51, -7.72, -4.61], ["Mo", -3.06, -6.23, -6.24], ["Mo", -9.11, -15.52, 3.12], ["Mo", -7.54, -14.0, 1.6], ["Mo", -6.05, -12.44, -0.04], ["Mo", -4.5, -10.87, -1.58], ["Mo", -2.93, -9.35, -3.13], ["Mo", -1.5, -7.67, -4.63], ["Mo", -4.46, -13.95, 1.5], ["Mo", -2.98, -12.44, -0.1], ["Mo", -1.3, -10.93, -1.6], ["Mo", -13.65, -10.6, 1.53], ["Mo", -1.4, -13.96, 1.43], ["Mo", 1.62, -13.98, 1.4], ["Mo", -15.39, -6.12, -2.94], ["Mo", -12.34, -6.2, -2.99], ["Mo", -10.76, -7.79, -1.43], ["Mo", -9.22, -6.27, -3.07], ["Mo", -7.66, -4.62, -4.63], ["Mo", -12.21, -12.44, 3.06], ["Mo", -10.69, -10.89, 1.54], ["Mo", -9.09, -9.31, 0.02], ["Mo", -7.65, -7.77, -1.55], ["Mo", -6.19, -6.18, -3.08], ["Mo", -4.56, -4.64, -4.63], ["Mo", -10.69, -14.03, 4.59], ["Mo", -9.07, -12.41, 3.15], ["Mo", -7.58, -10.89, 1.54], ["Mo", -6.01, -9.3, -0.04], ["Mo", -4.48, -7.69, -1.54], ["Mo", -1.6, -4.62, -4.53], ["Mo", -9.16, -15.5, 6.23], ["Mo", -7.54, -13.91, 4.75], ["Mo", -6.03, -12.35, 3.04], ["Mo", -4.43, -10.84, 1.52], ["Mo", -2.91, -9.33, -0.04], ["Mo", -1.47, -7.84, -1.6], ["Mo", -4.58, -14.02, 4.55], ["Mo", -1.38, -10.84, 1.49], ["Mo", 0.17, -9.25, -0.13], ["Mo", -1.62, -13.91, 4.55], ["Mo", 0.14, -12.48, 3.08], ["Mo", -12.26, -12.37, 6.13], ["Mo", -13.87, -4.55, -1.47], ["Mo", -13.8, -7.71, 1.63], ["Mo", -12.37, -6.1, 0.05], ["Mo", -10.77, -4.61, -1.49], ["Mo", -10.79, -7.78, 1.58], ["Mo", -9.23, -6.16, 0.01], ["Mo", -7.74, -4.62, -1.54], ["Mo", -6.14, -3.1, -3.1], ["Mo", -9.14, -9.47, 3.15], ["Mo", -7.61, -7.8, 1.53], ["Mo", -6.22, -6.18, -0.07], ["Mo", -4.62, -4.59, -1.52], ["Mo", -3.07, -2.93, -3.0], ["Mo", -10.74, -13.92, 7.74], ["Mo", -9.33, -12.37, 6.06], ["Mo", -7.4, -10.86, 4.81], ["Mo", -6.08, -9.36, 2.98], ["Mo", -4.5, -7.63, 1.55], ["Mo", -1.73, -4.98, -1.54], ["Mo", -7.72, -13.89, 7.78], ["Mo", -4.49, -10.82, 4.58], ["Mo", -2.94, -9.15, 3.08], ["Mo", -1.41, -7.74, 1.44], ["Mo", 0.11, -6.27, -0.07], ["Mo", -3.11, -12.41, 6.19], ["Mo", -1.52, -10.96, 4.49], ["Mo", 0.08, -9.29, 3.08], ["Mo", -0.06, -12.48, 6.14], ["Mo", 1.47, -10.97, 4.62], ["Mo", -13.98, -4.55, 1.64], ["Mo", -12.39, -6.02, 3.12], ["Mo", -10.78, -4.62, 1.64], ["Mo", -9.22, -3.15, 0.14], ["Mo", -12.13, -9.24, 6.11], ["Mo", -10.68, -7.5, 4.53], ["Mo", -7.71, -4.78, 1.82], ["Mo", -6.22, -3.07, 0.04], ["Mo", -10.76, -11.0, 7.93], ["Mo", -9.29, -9.48, 6.06], ["Mo", -7.72, -7.78, 4.57], ["Mo", -4.65, -4.68, 1.6], ["Mo", -3.1, -2.99, -0.05], ["Mo", -7.83, -10.85, 7.82], ["Mo", -4.76, -7.68, 4.59], ["Mo", -2.84, -6.25, 3.23], ["Mo", -1.62, -4.7, 1.47], ["Mo", -0.11, -3.2, -0.01], ["Mo", 0.06, -6.23, 3.05], ["Mo", -12.36, -3.08, 3.18], ["Mo", -12.44, -6.07, 6.21], ["Mo", -10.8, -4.55, 4.72], ["Mo", -9.32, -2.99, 3.21], ["Mo", -7.82, -1.48, 1.56], ["Mo", -10.67, -10.72, -7.51], ["Mo", -6.25, -2.99, 3.12], ["Mo", -4.69, -1.54, 1.56], ["Mo", -0.18, -0.19, -0.07]]}, "run_times": ["relaxations with the learned potential PET-MAD, and not DFT, 4 runs (200 atoms): 41 to 145 s each on 4 vCPUs (AMD EPYC, Intel Xeon).", "PBEsol relaxation, in VASP, 9 runs (200 atoms): 509 to 6,421 s each on 32 vCPUs (AMD EPYC).", "r²SCAN single point with optical matrix elements, in VASP, 6 runs (200 atoms): 2,181 to 5,027 s each on 32 vCPUs (AMD EPYC).", "PBEsol single point with optical matrix elements, in VASP, 6 runs (200 atoms): 1,168 to 3,448 s each on 32 vCPUs (AMD EPYC, Intel Xeon).", "LDA single point with optical matrix elements, in VASP, 6 runs (200 atoms): 1,130 to 4,061 s each on 32 vCPUs (AMD EPYC)."]}